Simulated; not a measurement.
{"material": "Pm-3m TaIr₃(110) on Fm-3m ZrN(100)", "family": "joints between two conductors", "design": {"substrate": "ZrN", "film": "TaIr3", "fit": 1}, "method": "One abrupt interface between two stoichiometric slabs in vacuum, at 0 K, with the film strained to the substrate. Indices are on the axes of each space group's standard setting. Each crystal was relaxed beforehand in r²SCAN+rVV10 in VASP. The learned potential PET-MAD ranked its faces and endings, and with D3 chose the arrangement, and but for magnetic metals and some other magnets set the film's thinning and inner displacements and each slab's far face, which DFT holds as they are. r²SCAN+rVV10 in our DFT code (PAW, 480 eV, dipole correction) relaxed up to 6 Å on each side of the interface, and the same atoms of each slab alone, for up to three pairs of endings. The values are those of the pair with the highest work of separation less the cost of its two cuts, which is the potential's less what the bare slabs gain in DFT.", "check_against_measurements": {"summary": "The works were compared with published values for 30 pairs. The 6 pairs of solid elements, whose values rest on estimated surface energies, were 0.27 J/m² off (root mean square), but the 24 of a metal on a carbide, nitride or boride, mostly measured as liquid drops and then raised by 28% (the median by which the solid metals' calculated surface energies exceed their liquids' measured surface tensions), were 1.3 J/m² too high on average, and their differences hardly beat predicting none (1.15 against 1.26 J/m²). The work functions of 41 faces, nearly all of elements, were 0.31 eV off, and 0.11 eV too low on average. Works between other compounds, and the distance, are unchecked. About a fifth of the library was added after this comparison: most of its magnets, ordered alloys and semimetals, every crystal of over 24 atoms, and those with Pr, Nd or a noble gas.", "properties": {"work of separation": {"bar": "missed, with an error in a change of 1.18 J/m², against a bar of 0.45 and 1.44 for predicting no change", "least_change_taken_as_resolved": "1.45 J/m²"}, "contact potential": {"bar": "missed, with an error in a change of 0.41 eV, against a bar of 0.30 and 0.82 for predicting no change", "least_change_taken_as_resolved": "0.45 eV"}}}, "warnings": ["Nothing tests how far the two crystals would react in time, or whether this interface could be grown. Other faces, endings or oxygen contents can give very different values."], "substrate": {"formula": "ZrN", "space_group": "Fm-3m", "lattice_lengths_A": [4.58, 4.58, 4.58], "face": "(100)", "cells_in_the_ending": 1, "outer_planes_before_relaxing": "ZrN, ZrN at 2.3 Å", "on_the_relaxed_bare_face": "each element's outermost atom lies at a depth of 0.0 Å for N and 0.2 Å for Zr", "bare_work_function_eV": 2.15}, "film": {"formula": "TaIr3", "space_group": "Pm-3m", "lattice_lengths_A": [3.886, 3.886, 3.886], "face": "(110)", "cells_in_the_ending": 1, "outer_planes_before_relaxing": "Ir₂, TaIr at 1.4 Å, Ir₂ at 2.7 Å", "on_the_relaxed_bare_face": "each element's outermost atom lies at a depth of 0.0 Å for Ir and 1.2 Å for Ta", "note": "The lattice lengths are the unstrained crystal's, and the bare levels the strained film's.", "bare_work_function_eV": 4.65}, "fit": "3 cells of TaIr₃(110) on 6 of ZrN(100), with [1-11] along [011], in 62.9 Å² and 132 atoms; the film is strained by +2.1% and −3.8% in the plane and +0.6% along its normal", "values": {"work_of_separation_J_per_m2": 3.42, "shortest_distance_across_A": 2.29, "contact_potential_eV": 2.5}, "standard_errors": {}, "definitions": {"work_of_separation_J_per_m2": "The energy to part the interface into two relaxed slabs, with the film still strained.", "shortest_distance_across_A": "The shortest distance between an atom of the substrate and one of the film.", "contact_potential_eV": "The film's work function less the substrate's, on the bare faces that join."}, "search": ["the learned potential PET-MAD, with D3's dispersion, relaxed 32 placings of 2 pairs of endings, and has a work of separation of 3.29 J/m² for this one", "ZrN ends, before relaxing and in one cell of its face, in ZrN, ZrN at 2.3 Å", "TaIr₃ ends, before relaxing and in one cell of its face, in Ir₂, TaIr at 1.4 Å, Ir₂ at 2.7 Å"], "other_endings": ["in the same DFT with TaIr₃ ending in TaIr, Ir₂ at 1.4 Å, TaIr at 2.7 Å, which ranks 0.84 J/m² behind: contact potential +1.92 eV and work of separation 2.56 J/m², with a bare work function of 4.08 eV for TaIr₃ and Ta–N nearest across (its joined cell's furthest atom, of Ir, moved 0.19 Å)"], "bonding": "shortest distance across 2.29 Å (Ir–N, the film's atom first); contacts within 1.17 times their covalent radii and 0.7 Å of both atoms' shortest: Ir–N 6.4 per nm² at 2.29–2.36 Å, Ir–Zr 17.5 per nm² at 2.51–3.09 Å", "structure": {"cell_A": [[6.477, 0.0, 0.0], [0.0, 9.716, 0.0], [0.0, 0.0, 40.32]], "symbols": "Zr N Zr N Zr N Zr N Zr N Zr N Zr N Zr N Zr N Zr N Zr N Zr N Zr N Zr N Zr N Zr N Zr N Zr N Zr N Zr N Zr N Zr N Zr N Zr N Zr N Zr N Zr N Zr N Zr N Zr N Zr N Zr N Zr N Zr N Zr N Zr N Ta Ir Ir Ir Ta Ir Ir Ir Ta Ir Ir Ir Ta Ir Ir Ir Ta Ir Ir Ir Ta Ir Ir Ir Ta Ir Ir Ir Ta Ir Ir Ir Ta Ir Ir Ir Ta Ir Ir Ir Ta Ir Ir Ir Ta Ir Ir Ir Ta Ir Ir Ir Ta Ir Ir Ir Ta Ir Ir Ir", "substrate_atoms": 72, "positions_from_the_learned_potential_A": [[1.62, 1.62, 7.32], [0.0, 3.24, 7.12], [6.48, 9.71, 9.51], [1.62, 1.62, 9.47], [1.62, 1.62, 11.78], [3.24, -0.0, 11.78], [0.0, 0.0, 14.07], [1.62, 1.62, 14.07], [1.65, 1.63, 16.36], [0.02, 0.0, 16.46], [0.09, 0.08, 18.84], [1.62, 1.66, 18.64], [1.62, 4.86, 7.32], [0.0, 6.48, 7.12], [6.48, 3.24, 9.51], [1.62, 4.86, 9.47], [1.62, 4.86, 11.78], [3.24, 3.24, 11.78], [-0.0, 3.24, 14.07], [1.62, 4.86, 14.07], [1.63, 4.85, 16.35], [0.0, 3.24, 16.36], [6.48, 3.24, 18.65], [1.58, 4.84, 18.46], [1.62, 8.1, 7.32], [0.0, 0.0, 7.12], [6.48, 6.48, 9.51], [1.62, 8.1, 9.47], [1.62, 8.1, 11.78], [3.24, 6.48, 11.78], [-0.0, 6.48, 14.07], [1.62, 8.1, 14.07], [1.6, 8.09, 16.37], [6.46, 6.48, 16.46], [6.39, 6.39, 18.83], [1.61, 8.13, 18.65], [4.86, 1.62, 7.32], [3.24, 3.24, 7.12], [3.24, 9.71, 9.51], [4.86, 1.62, 9.47], [4.86, 1.62, 11.78], [6.48, 9.72, 11.78], [3.24, -0.0, 14.07], [4.86, 1.62, 14.07], [4.84, 1.63, 16.35], [3.24, 0.0, 16.41], [3.37, 9.7, 18.74], [4.9, 1.63, 18.46], [4.86, 4.86, 7.32], [3.24, 6.48, 7.12], [3.24, 3.24, 9.51], [4.86, 4.86, 9.47], [4.86, 4.86, 11.78], [6.48, 3.24, 11.78], [3.24, 3.24, 14.07], [4.86, 4.86, 14.07], [4.83, 4.85, 16.36], [3.24, 3.24, 16.41], [3.23, 3.24, 19.12], [4.86, 4.82, 18.64], [4.86, 8.1, 7.32], [3.24, 0.0, 7.12], [3.24, 6.48, 9.51], [4.86, 8.1, 9.47], [4.86, 8.1, 11.78], [6.48, 6.48, 11.78], [3.24, 6.48, 14.07], [4.86, 8.1, 14.07], [4.87, 8.1, 16.37], [3.24, 6.48, 16.42], [3.11, 6.5, 18.75], [4.87, 8.07, 18.65], [3.23, 8.1, 33.18], [1.07, 9.72, 33.2], [5.38, 8.91, 32.01], [3.24, 0.8, 32.01], [1.07, 0.0, 30.57], [3.23, 8.1, 30.58], [3.23, 0.81, 29.18], [5.39, 8.91, 29.18], [3.23, 8.1, 27.79], [1.07, 0.0, 27.79], [5.39, 8.91, 26.41], [3.23, 0.81, 26.41], [1.06, 9.72, 25.01], [3.23, 8.1, 25.05], [3.22, 0.8, 23.74], [5.38, 8.92, 23.63], [3.23, 8.1, 22.29], [1.03, 9.71, 22.28], [5.3, 8.79, 20.88], [3.2, 0.84, 21.1], [5.39, 1.62, 33.18], [3.23, 3.24, 33.2], [1.06, 2.44, 32.01], [5.4, 4.04, 32.01], [3.23, 3.24, 30.57], [5.39, 1.62, 30.58], [5.39, 4.05, 29.18], [1.07, 2.43, 29.18], [5.39, 1.62, 27.79], [3.23, 3.24, 27.79], [1.07, 2.43, 26.41], [5.39, 4.05, 26.41], [3.23, 3.24, 25.02], [5.39, 1.63, 25.01], [5.39, 4.04, 23.63], [1.07, 2.45, 23.63], [5.4, 1.64, 22.16], [3.23, 3.24, 22.27], [1.11, 2.33, 20.9], [5.36, 4.15, 20.89], [1.07, 4.86, 33.18], [5.39, 6.48, 33.2], [3.22, 5.68, 32.01], [1.08, 7.28, 32.01], [5.39, 6.48, 30.57], [1.07, 4.86, 30.58], [1.07, 7.29, 29.18], [3.23, 5.67, 29.18], [1.07, 4.86, 27.79], [5.39, 6.48, 27.79], [3.23, 5.67, 26.41], [1.07, 7.29, 26.41], [5.4, 6.49, 25.01], [1.07, 4.85, 25.01], [1.08, 7.28, 23.63], [3.25, 5.68, 23.74], [1.06, 4.85, 22.16], [5.43, 6.49, 22.28], [3.26, 5.64, 21.1], [1.16, 7.4, 20.89]], "relaxed_positions_A": [[1.62, 1.62, 7.32], [0.0, 3.24, 7.12], [6.48, 9.71, 9.51], [1.62, 1.62, 9.47], [1.62, 1.62, 11.78], [3.24, 0.0, 11.78], [0.0, 0.0, 14.07], [1.62, 1.62, 14.07], [1.65, 1.63, 16.35], [0.02, 0.01, 16.46], [0.08, 0.09, 18.83], [1.61, 1.65, 18.67], [1.62, 4.86, 7.32], [0.0, 6.48, 7.12], [6.48, 3.24, 9.51], [1.62, 4.86, 9.47], [1.62, 4.86, 11.78], [3.24, 3.24, 11.78], [0.0, 3.24, 14.07], [1.62, 4.86, 14.07], [1.64, 4.86, 16.35], [-0.0, 3.24, 16.36], [6.48, 3.24, 18.65], [1.59, 4.83, 18.45], [1.62, 8.1, 7.32], [0.0, 0.0, 7.12], [6.48, 6.48, 9.51], [1.62, 8.1, 9.47], [1.62, 8.1, 11.78], [3.24, 6.48, 11.78], [0.0, 6.48, 14.07], [1.62, 8.1, 14.07], [1.6, 8.09, 16.37], [6.46, 6.47, 16.46], [6.4, 6.39, 18.83], [1.6, 8.11, 18.66], [4.86, 1.62, 7.32], [3.24, 3.24, 7.12], [3.24, 9.71, 9.51], [4.86, 1.62, 9.47], [4.86, 1.62, 11.78], [6.48, 9.72, 11.78], [3.24, 0.0, 14.07], [4.86, 1.62, 14.07], [4.84, 1.62, 16.35], [3.24, 0.0, 16.42], [3.34, 9.72, 18.73], [4.89, 1.65, 18.45], [4.86, 4.86, 7.32], [3.24, 6.48, 7.12], [3.24, 3.24, 9.51], [4.86, 4.86, 9.47], [4.86, 4.86, 11.78], [6.48, 3.24, 11.78], [3.24, 3.24, 14.07], [4.86, 4.86, 14.07], [4.83, 4.85, 16.35], [3.24, 3.24, 16.39], [3.24, 3.24, 19.17], [4.86, 4.82, 18.67], [4.86, 8.1, 7.32], [3.24, 0.0, 7.12], [3.24, 6.48, 9.51], [4.86, 8.1, 9.47], [4.86, 8.1, 11.78], [6.48, 6.48, 11.78], [3.24, 6.48, 14.07], [4.86, 8.1, 14.07], [4.88, 8.1, 16.37], [3.24, 6.48, 16.42], [3.13, 6.48, 18.72], [4.87, 8.08, 18.66], [3.24, 8.09, 33.17], [1.08, 9.71, 33.19], [5.39, 8.91, 32.0], [3.24, 0.8, 31.99], [1.08, -0.0, 30.55], [3.24, 8.09, 30.56], [3.24, 0.81, 29.16], [5.39, 8.91, 29.16], [3.24, 8.1, 27.78], [1.08, 0.0, 27.78], [5.4, 8.91, 26.4], [3.24, 0.81, 26.4], [1.06, 9.71, 25.0], [3.24, 8.1, 25.05], [3.22, 0.81, 23.74], [5.38, 8.91, 23.62], [3.24, 8.1, 22.32], [1.03, 9.71, 22.29], [5.24, 8.72, 20.82], [3.2, 0.83, 21.09], [5.39, 1.62, 33.17], [3.24, 3.23, 33.19], [1.07, 2.43, 32.0], [5.4, 4.04, 31.99], [3.24, 3.24, 30.55], [5.39, 1.62, 30.56], [5.4, 4.05, 29.16], [1.07, 2.43, 29.16], [5.4, 1.62, 27.78], [3.24, 3.24, 27.78], [1.08, 2.43, 26.4], [5.39, 4.05, 26.4], [3.24, 3.24, 25.0], [5.4, 1.63, 25.01], [5.4, 4.03, 23.61], [1.07, 2.45, 23.61], [5.39, 1.62, 22.16], [3.24, 3.24, 22.21], [1.09, 2.3, 20.87], [5.39, 4.18, 20.87], [1.08, 4.85, 33.17], [5.4, 6.47, 33.19], [3.23, 5.67, 32.0], [1.08, 7.28, 31.99], [5.39, 6.48, 30.55], [1.08, 4.86, 30.56], [1.08, 7.29, 29.16], [3.23, 5.67, 29.16], [1.08, 4.86, 27.78], [5.4, 6.48, 27.78], [3.24, 5.67, 26.4], [1.08, 7.29, 26.4], [5.41, 6.48, 25.0], [1.08, 4.85, 25.01], [1.09, 7.29, 23.62], [3.25, 5.67, 23.74], [1.09, 4.86, 22.16], [5.44, 6.48, 22.29], [3.27, 5.65, 21.09], [1.23, 7.47, 20.82]], "largest_force_eV_per_A": 0.048}, "run_times": ["structure search with the learned potential PET-MAD and D3 (132 atoms): 155 s on 16 vCPUs (Intel Xeon).", "r²SCAN+rVV10 relaxation of a slab in our DFT code, 5 runs (60 to 132 atoms): 80 to 446 s each on 16 vCPUs (AMD EPYC, Intel Xeon).", "r²SCAN+rVV10 single point of a slab in our DFT code, 2 runs (132 atoms): 176 to 209 s each on 60 vCPUs (Intel Xeon).", "r²SCAN+rVV10 single point of a slab in our DFT code, 3 runs (60 to 72 atoms): 74 to 109 s each on 16 vCPUs (AMD EPYC)."]}